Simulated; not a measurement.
{"step": "MoHCp(CO)3* → MoHCp(CO)2* + CO*", "covered_by": "O*, 20 in the cell, or 11.4 a nm²", "abbreviations": {"Cp": "cyclopentadienyl, C5H5"}, "face": "Mo(110)", "about": "Part of a network of reactions for the thermal atomic layer deposition of Mo on itself. The slab was cut from the crystal at rev-vdW-DF2's lattice (a = 3.149 Å), and is 6.7 Å thick, with its lowest 50% of atoms held. In rev-vdW-DF2's tests of this slab with Cl, CO and an adatom, a finer k-mesh than the energies' moved an energy of adsorption by up to 0.03 eV (1.5%), a wider cell (where the site was the same) by 0.02 eV (0.8%), and more held layers by 0.02 eV (0.9%), where the percentages are of those energies' mean size. ", "method": "Plane-wave PAW DFT in our DFT code. rev-vdW-DF2 made the structures and vibrations, from starts that learned potentials proposed, and r²SCAN+rVV10, optB88-vdW and RPBE are single points on those structures. optB88-vdW is close kin to rev-vdW-DF2, so their agreement shows little. RPBE has no dispersion, so it binds large fragments too weakly, to the slab and to each other. A star marks what is adsorbed. Energies are electronic, with no zero-point energy unless they say so. PET-MAD ran with D3 dispersion. The slab is Mo100, with its lowest 50 atoms held, in a cell of 1.75 nm² by 25 Å, with a dipole correction. Its k-mesh is 2×2 shifted for structures and 3×3 for energies, which are extrapolated from a Gaussian smearing of 0.2 eV. Each energy had a search for lower electronic states. rev-vdW-DF2's also tested for a magnet, and the other methods have spin only where it found one. In a bond or a structure the slab's atoms are marked (s) and the layer's (l), and z is from the slab's highest atom under the layer alone. Atoms count as bonded within 1.22 times the sum of their covalent radii plus 0.1 Å, and hollows of different stacking aren't told apart. Wavenumbers are with the slab held still, so by the reduced mass the stretch of a bond to one of its atoms is too low, by up to about half where that atom is much the lighter. The layer is held still too, so the stretch of a heavy atom's bond to one of its light atoms can be several times too low. The layer's copies are spectators, and whatever the equation names is added to them. Every structure has that same count, which stay whole on the slab but are arranged anew, and its energy is taken against the layer alone, as its own search arranged it, which needn't be the lowest way. What is added can squeeze the spectators into the rest of a small cell, which can cost more than on a wide face at this coverage. Only a metal atom that is added, bare or in a complex, may bond to spectators, and not if one of its ligands is their like. Any other bond to one counts as another species, and so as another step. Whether such a layer would form, or last at a process's temperature, isn't tested here. Each reactant and product is at its lowest found, in a cell of its own with the whole layer. But MoHCp(CO)3* was sought by landing the free molecule, so a lower form may lie behind a barrier. A path may pass through such a form, and the values still count from the given one.", "the_layer_alone_in_rev-vdW-DF2": {"copies_by_their_bonds": {"O to 3 Mo": 16, "O to 4 Mo": 4}}, "search": "The learned potential PET-MAD began 18 scans and 40 guesses with the bonds half made, tried tops in 64 further arrangements of the spectators, and refined the lowest. Another search began from a low pose of MoHCp(CO)3* that DFT had relaxed. DFT tried only the lowest few paths, and a lower one may exist. Moves between sites, of the spectators too, are taken to be faster than the step.", "known_errors": ["Against 15 barriers of small molecules on Ru, Rh, Ir and NiAl, derived from measurements (three are those of functionals that match molecular beams, one of them RPBE), the mean absolute error was 0.41 eV (46% of the mean size) in rev-vdW-DF2, 0.50 (55%) in r²SCAN+rVV10, 0.35 (39%) in optB88-vdW and 0.16 (18%) in RPBE. On average rev-vdW-DF2 put the 7 from the gas 0.56 eV (77%) too low, the 5 splittings on the surface 0.29 eV (31%) too low and the 3 recombinations 0.28 eV (22%) too high. In rev-vdW-DF2, 29 differences between them of over 0.2 eV (0.87 on average) were 58% off, and 86% had the right sign. So rev-vdW-DF2 missed our pass mark (0.2 eV and 25%, with differences under 50% off and 85% right in sign). RPBE met it. Trends between faces are barely tested. No measured case had a halogen, a precursor or a large ligand, or was on Mo or a silicide.", "In all 26 whole reactions that were checked against tabulated enthalpies (of metal halides, carbonyls and RuO₄), all four methods put the way from the gaseous precursor to the film too far uphill, by a mean 1.6 to 1.9 eV a molecule (47% to 57% of the mean size). Their spread doesn't show this error, and how it's shared among the steps is unknown.", "That check is of clean faces. Among spectators only two values were checked, water's binding among O on Ru and CO's barrier to burning among O on Rh (with 0.44 of a layer, against the measured 0.5), and the mean absolute error was 0.18 eV (20% of the mean size) in rev-vdW-DF2, 0.33 (37%) in r²SCAN+rVV10, 0.18 (21%) in optB88-vdW and 0.27 (30%) in RPBE. These are too few for a pass.", "A lower arrangement may exist. A fragment that is no step's reactant has seldom had such a start.", "Of 161 random states and tops on covered faces, a search twice as long from another seed found one lower by over 0.1 eV for 29 (18%), by 1.12 eV at most, and only a higher one for 25. It found one for 1 of the 2 that had none.", "In 14 random cases with no spin in the narrower cells, VASP's r²SCAN+rVV10 gave the saddles' heights over their two ends within 0.008 eV of this program's on average (1.0% of their mean size), and 0.04 eV at worst."], "outcome": "The top is a saddle that was converged on DFT's forces, with a negative curvature along its mode. DFT relaxations from its two sides gave the structures before and after it. Those could stop at 0.05 eV/Å, so either may be a shelf and no true minimum.", "top_above_the_reactants_eV": {"covered": {"rev-vdW-DF2": 0.47, "r²SCAN+rVV10": 0.48, "optB88-vdW": 0.49, "RPBE": 0.47, "range": "0.02 eV, 4% of their mean size (0.02 eV without RPBE)"}, "clean": {"rev-vdW-DF2": 0.03, "r²SCAN+rVV10": 0.01, "optB88-vdW": 0.02, "RPBE": 0.01}}, "top_above_the_free_molecule_eV": {"covered": {"rev-vdW-DF2": -2.43, "r²SCAN+rVV10": -2.91, "optB88-vdW": -2.3, "RPBE": 0.08, "range": "2.99 eV, 155% of their mean size (0.61 eV without RPBE)", "signs": "differ, but only by RPBE's"}, "clean": {"rev-vdW-DF2": -5.45, "r²SCAN+rVV10": -5.97, "optB88-vdW": -5.22, "RPBE": -2.88}}, "rise_of_the_top_from_the_clean_face_eV": {"rev-vdW-DF2": 3.02, "r²SCAN+rVV10": 3.06, "optB88-vdW": 2.92, "RPBE": 2.96, "range": "0.14 eV, 5% of their mean size (0.14 eV without RPBE)", "signs": "agree"}, "entrance": "PET-MAD pressed the molecule through the layer onto the slab and lifted it off in several ways, and DFT relaxed only the highest point of the lowest one or two, with the height of its centre held and springs that keep its bonds from stretching far, which can raise it. A point whose layer then moved by over 0.8 Å is passed over, so the easiest way in may be lower. It lay 2.9 Å from the slab, and at -0.38 eV against the free molecule in rev-vdW-DF2. So no clear barrier over the gas was seen, but the potential may hide one further in.", "rates": {"about": "By transition-state theory, at kT/h over the highest in free energy of the top and the two sides, with no tunnelling, diffusion or count of equivalent paths. Where two fragments meet, a constant is per site, and is to be multiplied by both coverages. The adsorbate's atoms vibrate harmonically on a rigid slab, with imaginary modes and those under 50 cm⁻¹ raised to that, which understates the entropy of what is loosely bound. They leave out the layer's own vibrations and the entropy of its arrangements. The products apart have no energy here, so no rise to them is counted.", "°C": [200, 300, 400], "forward": {"rev-vdW-DF2_zero_point_change_to_the_top_eV": 0.0, "rev-vdW-DF2_prefactor_over_the_top_at_300_°C_per_s": "2.8e+12", "log10_rate_constant_per_s": {"rev-vdW-DF2": [7.5, 8.4, 9.0], "r²SCAN+rVV10": [7.4, 8.3, 8.9], "optB88-vdW": [7.3, 8.2, 8.8], "RPBE": [7.5, 8.3, 9.0], "range": [0.2, 0.2, 0.2], "range_without_RPBE": [0.2, 0.2, 0.2]}}, "from_the_gas": {"about": "Of an ideal gas that is trapped at every collision, and then either leaves or takes this step, on 15 sites a nm². It assumes a free way to where the path begins, which may be a ready hole in the layer, so the real chance may be orders of magnitude lower.", "collisions_per_site_and_s_at_10_Pa": [5100.0, 4700.0, 4300.0], "log10_chance_per_collision_if_the_way_in_is_free": {"rev-vdW-DF2": [0.0, 0.0, 0.0], "r²SCAN+rVV10": [0.0, 0.0, 0.0], "optB88-vdW": [0.0, 0.0, 0.0], "RPBE": [-8.4, -8.2, -8.0], "range": [8.4, 8.2, 8.0], "range_without_RPBE": [0.0, 0.0, 0.0]}}}, "in_rev-vdW-DF2": {"apart": {"MoHCp(CO)3*": "Mo to 4 Mo; C to 3 Mo; O to 2 Mo; C to 1 Mo; H to 3 Mo", "CO*": "C to 4 Mo; O to 2 Mo"}, "along_the_path": {"before": {"eV_against_the_top_on_the_structures_mesh": -0.47, "parting_Mo1–C12_Å": 2.21, "bonded": "Mo to 4 Mo; C to 3 Mo; O to 2 Mo; C to 1 Mo; H to 3 Mo"}, "top": {"eV_against_the_top_on_the_structures_mesh": 0.0, "parting_Mo1–C12_Å": 2.77, "bonded": "Mo to 4 Mo; C to 3 Mo; O to 2 Mo; H to 2 Mo"}, "after": {"eV_against_the_top_on_the_structures_mesh": -0.02, "parting_Mo1–C12_Å": 3.04, "bonded": "Mo to 4 Mo; C to 4 Mo; O to 2 Mo; H to 2 Mo"}}, "at_the_top": {"bonds_to_the_slab_Å": {"Mo1–Mo(s)": [2.86, 3.03, 3.13, 3.26], "C12–Mo(s)": [2.09, 2.11, 2.19], "O13–Mo(s)": [2.17, 2.18], "H18–Mo(s)": [1.89, 2.01]}, "own_bonds_Å": {"Mo1–C2": 2.35, "Mo1–C4": 2.43, "C2–C4": 1.42, "Mo1–C6": 2.41, "C4–C6": 1.43, "Mo1–C8": 2.33, "C6–C8": 1.42, "Mo1–C10": 2.29, "C2–C10": 1.43, "C8–C10": 1.44, "C12–O13": 1.33, "Mo1–C14": 1.99, "C14–O15": 1.15, "Mo1–C16": 1.97, "C16–O17": 1.17, "Mo1–H18": 2.17}, "bader_charge_e": -1.2, "bader_charges_e": {"Mo1": 1.12, "C2": -0.1, "C4": -0.11, "C6": -0.1, "C8": -0.11, "C10": -0.12, "C12": -0.19, "O13": -1.04, "C14": 0.84, "O15": -1.07, "C16": 0.66, "O17": -1.09}, "work_function_eV": {"the_layer_alone": 6.07, "with_it": 5.47}, "wavenumbers_cm-1": "12i 44 55 67 86 105 115 136 160 185 216 302 323 333 356 372 381 395 439 443 472 489 513 540 574 587 592 818 820 830 856 867 906 917 947 994 1007 1050 1055 1110 1163 1249 1333 1349 1353 1411 1419 1862 1982 3133 3139 3147 3151 3159", "to_the_nearest_spectators_Å": ["H5–O(l) 2.42", "O13–O(l) 2.52", "C14–O(l) 2.61"], "structure_Å": "Mo1 0.00 0.00 2.36; C2 0.83 -1.38 4.07; H3 1.89 -1.59 4.16; C4 -0.13 -2.19 3.41; H5 0.08 -3.13 2.91; C6 -1.41 -1.57 3.53; H7 -2.34 -1.95 3.13; C8 -1.25 -0.38 4.29; H9 -2.05 0.30 4.58; C10 0.14 -0.26 4.64; H11 0.58 0.53 5.24; C12 -2.43 0.01 1.02; O13 -2.94 1.08 1.60; C14 -0.29 1.87 2.98; O15 -0.37 2.84 3.59; C16 1.89 0.58 2.43; O17 2.91 0.87 2.91; H18 0.29 -1.68 1.02; Mo(s) -1.54 1.79 0.11; Mo(s) -0.98 -0.94 -0.15; Mo(s) 1.02 1.68 0.05; Mo(s) 1.74 -0.86 -0.10; Mo(s) -3.75 -1.17 -0.12; Mo(s) -4.40 1.62 0.08; O(l) 1.19 -4.37 1.14; O(l) -4.07 3.29 1.16; O(l) -1.33 3.46 1.20"}}, "doubts": ["Some of these results are doubtful; see the notes after them."], "notes_on_the_results": {"doubts": ["On PET-MAD 11 of 56 starts of MoHCp(CO)3* broke up, so it may split where it reaches the slab, as most of those starts put it in a ready hole in the layer. Its state is only the lowest that stayed whole.", "In rev-vdW-DF2 1 of 4 starts of MoHCp(CO)3* on the clean face didn't stay as they were. The lowest of those became MoCp(CO)3* + H*, 1.11 eV below the given state, which may be short-lived.", "On PET-MAD 49 of 112 starts of MoHCp(CO)3* on the clean face broke up, so it may split as it lands. Its state is only the lowest that stayed whole."]}, "run_times": ["a search for a fragment's layers with the learned potential PET-MAD (137 atoms): 3,365 s on 16 vCPUs (AMD EPYC).", "anneals by molecular dynamics, and relaxations with a learned potential, and not DFT (120 atoms): 127 s on one shared H100.", "relaxations with a learned potential, and not DFT (120 atoms): 2 s on one shared H100.", "rev-vdW-DF2 relaxation of a slab in our DFT code, 4 runs (120 atoms): 97 to 181 s each on 16 vCPUs (AMD EPYC).", "rev-vdW-DF2 single point on a slab in our DFT code, with a search for lower electronic states, 3 runs (120 atoms): 42 to 709 s each on 16 vCPUs (AMD EPYC).", "a search for a fragment's poses with the learned potential PET-MAD (118 atoms): 1,747 s on 16 vCPUs (AMD EPYC).", "a search for a step's saddles with the learned potential PET-MAD, 3 runs (118 to 138 atoms): 1,671 to 2,491 s each on 16 vCPUs (AMD EPYC, Intel Xeon).", "a search for a fragment's poses among spectators with the learned potential PET-MAD (138 atoms): 1,302 s on 16 vCPUs (AMD EPYC).", "rev-vdW-DF2 search for a saddle and its ends in our DFT code, with the learned potential PET-MAD choosing the steps, 3 runs (138 atoms): 1,675 to 9,096 s each on 16 vCPUs (Intel Xeon).", "r²SCAN+rVV10 single point on a slab in our DFT code, with a search for lower electronic states, 2 runs (120 to 138 atoms): 326 to 625 s each on 16 vCPUs (AMD EPYC, Intel Xeon).", "optB88-vdW single point on a slab in our DFT code, with a search for lower electronic states, 2 runs (120 to 138 atoms): 104 to 130 s each on 16 vCPUs (AMD EPYC, Intel Xeon).", "RPBE single point on a slab in our DFT code, with a search for lower electronic states, 2 runs (120 to 138 atoms): 114 to 162 s each on 16 vCPUs (AMD EPYC, Intel Xeon).", "a run of our DFT code that needed more memory (138 atoms): 805 s on 16 vCPUs (Intel Xeon).", "rev-vdW-DF2 single point on a slab in our DFT code, with a search for lower electronic states (138 atoms): 309 s on 32 vCPUs (AMD EPYC).", "rev-vdW-DF2 force constants of an adsorbate by finite differences in our DFT code, 3 runs (138 atoms): 1,832 to 2,577 s each on 16 vCPUs (Intel Xeon)."]}